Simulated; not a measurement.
{"formula": "ScTi2Cu6", "space_group": "R-3m", "property": "electric field gradients and quadrupole couplings", "method": {"name": "r²SCAN", "program": "dft", "known_error": "In our tests on 74 crystals, none a known magnet or with a U, 83 quadrupole couplings lay typically 10% from the measured ones, but small ones can be far off, and in four salts with nearly degenerate d orbitals Fe's Mössbauer splittings were mostly 1.6 to 3 times too large."}, "notes": ["The gradients are for atoms at rest. Vzz is the tensor's principal value of largest size. A coupling is the size of eQVzz/h, for the isotope's tabulated quadrupole moment Q (Stone, IAEA, INDC(NDS)-0833, 2021).", "The gradients are those of the magnetic state, whose order, uneven filling of the orbitals or slight distortion can give a site a gradient or an asymmetry that the structure's symmetry forbids. Where it makes a site's atoms differ, the largest is given. An NQR line leaves out the hyperfine field of that order, which would split it.", "The remaining notes are on the crystal's structure and ground state.", "r²SCAN can give a metal moments that are too large, or that the real one lacks, and can choose the wrong order."], "caution": "Some of these results are doubtful; see the notes after them.", "structure": {"cell": {"a": 7.324, "c": 7.952}, "sites": [["Sc", "3a", 0, 0, 0], ["Ti", "6c", 0, 0, 0.3443], ["Cu", "18g", 0.3333, 0, 0.5]], "relaxed_in": "r²SCAN", "starting_structure": "a calculated one from the Alexandria database"}, "values": {"sites": {"Sc": {"Vzz_1e21_V_per_m2": 3.26, "asymmetry": 0.0, "isotope": "45Sc", "quadrupole_coupling_size_MHz": 17.4, "highest_NQR_line_MHz": 3.72}, "Ti": {"Vzz_1e21_V_per_m2": 2.49, "asymmetry": 0.0, "isotope": "49Ti", "quadrupole_coupling_size_MHz": 14.9, "highest_NQR_line_MHz": 3.19}, "Cu": {"Vzz_1e21_V_per_m2": 4.3, "asymmetry": 0.4, "Vzz_axis": "towards a neighbouring Cu", "isotope": "63Cu", "quadrupole_coupling_size_MHz": 22.9, "highest_NQR_line_MHz": 11.7}}}, "ground_state": {"method": "r²SCAN", "program": "dft", "energy_above_hull_meV_per_atom": 76, "magnetic_order": "antiferromagnetic"}, "notes_on_the_results": {"notes": ["By Löwdin's projections, Cu's d orbitals hold 9.71 electrons, and dxy + dx²−y² − (dxz + dyz)/2 − dz² is −0.03, with z along the axis of Vzz. These counts move charge from anions to cations, so they compare only between sites with like neighbours, and to about 0.03 electron. A positive imbalance makes Vzz more positive, but uneven p orbitals, which aren't counted, often outweigh it.", "At Sc and Ti, a coarser mesh of k-points may change the gradient by up to a quarter, or by 0.04 × 10²¹ V/m² where it is small."]}, "run_times": {"this_property": ["r²SCAN single point with electric field gradients, 2 runs (18 atoms, spin-polarised): 27 s (500 k-points) and 50 s (784 k-points) on 16 vCPUs (AMD EPYC).", "r²SCAN single point (18 atoms, 500 k-points, spin-polarised): 57 s on 16 vCPUs (Intel Xeon).", "Together these used 36 vCPU-minutes."]}}